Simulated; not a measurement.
{"formula": "Li3Sc2HfS6", "space_group": "C2/m", "property": "optical response and colour of a metal", "method": {"name": "r²SCAN", "program": "dft", "known_error": "In our tests on 21 metals, its reflectance near 633 nm missed the measured one by 4 percentage points in the median, but by 19 to 28 in copper, TiN and AuAl₂, and in an earlier test by 38 in VN."}, "notes": ["The spectrum is that of independent particles, without local fields or spin–orbit coupling. The free electrons' damping isn't calculated, but taken as 0.1 eV. The transitions between bands are smeared by 0.1 eV, and their lifetimes, which would smooth peaks and dips, are left out.", "A reflectance is a flat surface's at normal incidence, and the colour is that of its mirror reflection in daylight. They and ε are means over polarisations. The film is free-standing and has that mean ε, and the sunlight is AM1.5G. The sphere is far smaller than the wavelength, and a value for a range is a mean over photon energy.", "The lowest plasmon is taken as the first energy at which ε₁ rises through zero with an ε₂ under 2, or under 5 if that zero is sharp. The strongest peak of energy loss can lie far higher."], "structure": {"cell": {"a": 6.332, "b": 10.967, "c": 6.465, "beta": 109.08}, "sites": [["Li", "2a", 0, 0, 0], ["Li", "4g", 0, 0.3338, 0], ["Sc", "4h", 0, 0.1668, 0.5], ["Hf", "2d", 0, 0.5, 0.5], ["S", "4i", 0.2515, 0, 0.7427], ["S", "8j", 0.2459, 0.3353, 0.7434]], "relaxed_in": "r²SCAN", "starting_structure": "a calculated one from the Alexandria database"}, "values": {"unscreened_plasma_energy_of_free_electrons_eV": 2.68, "least_unscreened_plasma_energy_over_polarisations_eV": 1.77, "polarisation_of_plasmon_and_onset": "in the direction in which the crystal conducts best", "lowest_plasmon_eV": 1.2, "interband_onset_eV": null, "width_of_clear_window_above_plasmon_eV": 1.77, "reflectance_percent": {"450 nm": 24, "550 nm": 19, "633 nm": 16, "650 nm": 15}, "permittivity_at_633_nm": {"ε1": 5.4, "ε2": 0.18}, "interband_ε2": {"0.5 eV": 0.57, "0.75 eV": 0.1, "1 eV": 0.03, "1.25 eV": 0.02, "1.5 eV": 0.04, "2 eV": 0.09, "3 eV": 1.1, "5 eV": 5.4}, "colour_CIELAB": {"L*": 50, "a*": 0, "b*": -10, "C*": 10}, "sunlight_absorbed_by_an_opaque_piece_percent": 74, "daylight_through_a_10_nm_film_percent": 90, "width_of_hyperbolic_range_eV": 0.33, "absorption_of_a_small_sphere_in_water_um2_per_um3": {"400 to 700 nm": 0.59, "700 to 1350 nm": 10}, "mean_interband_ε2_from_800_to_2500_nm": 0.09}, "ground_state": {"method": "r²SCAN", "program": "dft", "energy_above_hull_meV_per_atom": 10, "magnetic_order": "none"}, "notes_on_the_results": {"notes": ["The free electrons' plasma energy is 2.68 eV (3.0 along b, 3.0 along a and 1.8 perpendicular to the ab plane). The plasmon is given for light polarised in the direction in which the crystal conducts best. With the transitions between bands, the lowest plasmon lies at 1.20 eV, where that polarisation's ε₁ rises through zero and ε₂, with the free electrons' part, is 0.55.", "Up to 8 eV, the mean ε₂ of the transitions between bands has local peaks of 11 at 3.4 eV and 8.7 at 5.8 eV. For light polarised in the direction in which the crystal conducts best, the ε₂ of the transitions between bands is already over 1 at 0.3 eV, the lowest energy that is looked at, so no onset is given. But it falls under 1 higher up. Counting only energies below 5 eV, it stays there longest from 0.48 eV, and that stretch ends at 2.97 eV. It stays under 1 from the plasmon up to 2.97 eV, which is a clear window of 1.77 eV.", "At 633 nm, depending on the polarisation, the reflectance runs from 15 to 17%, a contrast of 2 points.", "Between 0.5 and 5 eV, a small sphere of it in water absorbs with its most prominent peak at 0.99 eV, where its cross-section for each volume is 72 μm² per μm³ and ε is −3.4 + 0.96i for the polarisation that absorbs most. The sphere's plasmon needs ε₁ near −3.5 and a small ε₂.", "From 0.82 eV to 1.15 eV the crystal is hyperbolic: ε₁ is negative for one polarisation and positive for another, and in both larger in size than ε₂. The loss matters least at 0.92 eV, where ε is −5.0 + 1.2i along a and 1.9 + 0.44i perpendicular to the ab plane. Its lower end is set by the positive ε₁, and just beyond it ε is 0.63 + 0.64i perpendicular to the ab plane. Its upper end is set by the negative ε₁, and just beyond it ε is −0.51 + 0.60i along a.", "The remaining notes are on the crystal's structure and ground state.", "The ground state's Fermi level lies about 0.6 eV above a gap of about 1.8 eV, with 1 electron between them for every 12 atoms."]}, "run_times": {"this_property": ["r²SCAN single point with independent-particle optics (12 atoms, 288 k-points, 144-point k-mesh for the optics, 127 bands, k·p interpolation between the k-points): 28 s on 16 vCPUs (Intel Xeon)."]}}